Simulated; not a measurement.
{"formula": "BaZn3Sn4O12", "space_group": "Im-3", "property": "refractive index and optical absorption", "method": {"name": "r²SCAN by independent particles, moved to HSE06's gap, without excitons, local fields, phonons or spin–orbit coupling", "program": "dft", "known_error": "In our tests on 54 crystals with direct gaps over 1.2 eV, it missed the refractive index measured below the gap by 3% on average, while Abbe numbers were about a quarter too high, and absorption near the edge was often only half the measured."}, "notes": ["The onsets share the error of HSE06's gap. In our tests on 31 oxides and halides of Zn, Cd, Ga, In, Ge, Sn or Sb, HSE06's gap was nearly always narrower than the measured one, by 0.55 eV on average.", "The remaining notes are on the crystal's structure and ground state.", "The gap of an oxide of Zn, Cd, In or tetravalent Sn in r²SCAN is often half the real one."], "structure": {"cell": {"a": 7.794}, "sites": [["Ba", "2a", 0, 0, 0], ["Zn", "6b", 0, 0.5, 0.5], ["Sn", "8c", 0.25, 0.25, 0.25], ["O", "24g", 0, 0.1814, 0.3104]], "relaxed_in": "r²SCAN", "starting_structure": "a calculated one from the Alexandria database"}, "values": {"refractive_index_at_long_wavelengths": 2.01, "electronic_permittivity": 4.03, "refractive_index_at_589_nm": 2.06, "abbe_number": 27, "onset_of_direct_absorption_at_1_per_μm_eV": 3.63, "onset_above_band_gap_eV": 0.67, "onset_of_direct_absorption_at_10_per_μm_eV": 4.3, "direct_absorption_at_589_nm_per_μm": 0, "efficiency_of_an_ideal_solar_cell_0.5_μm_thick_by_direct_absorption_percent": 1.3}, "ground_state": {"method": "r²SCAN", "program": "dft", "energy_above_hull_meV_per_atom": 79, "magnetic_order": "none"}, "notes_on_the_results": {"notes": ["Every transition is moved up by 1.11 eV, which makes the least direct gap 2.99 eV, as in HSE06. The band gap in HSE06 is 2.96 eV, and without phonons nothing is absorbed between the two.", "The transition across r²SCAN's least direct gap, at Γ, is forbidden or nearly so: its Kane energy 2|p|²/m is under 0.01 eV. The first transition at that point whose mean Kane energy is 1 eV or more lies 0.66 eV higher.", "Direct absorption that is under 1 per μm, but can still matter in a thick piece, begins at the least direct gap of 2.99 eV.", "Up to 10 eV, the mean ε₂, smoothed by 0.1 eV, has a peak of 5.4 at 9.3 eV.", "Sunlight (AM1.5G) offers 2.1 mA/cm² above the band gap of 2.96 eV, of which a film 500 nm thick on a mirror, with no reflection at its front, absorbs 0.6. With only the radiative loss of a perfect absorber with that gap, a film's efficiency would be 1.3%."]}, "run_times": {"this_property": ["HSE06 single point with band energies (20 atoms, 32 k-points, bands at 1 k-point): 15 s on 16 vCPUs (AMD EPYC).", "r²SCAN single point with independent-particle optics (20 atoms, 5×5×5 k-mesh, 147 bands, k·p interpolation between the k-points): 43 s on 4 vCPUs (AMD EPYC).", "r²SCAN single point with independent-particle optics (20 atoms, 5×5×5 k-mesh, 1 k-point for the optics, 33 empty bands): 10 s on 4 vCPUs (AMD EPYC).", "Together these used 7.5 vCPU-minutes."]}}